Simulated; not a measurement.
{"film": "amorphous In–Ga oxide (In:Ga = 3:1)", "defect": "one added Cl", "series": "Added Cl atoms in amorphous In–Ga oxide (In:Ga = 3:1), from site to site", "method": "Plane-wave PAW DFT in our DFT code, at the one k-point (¼, ¼, ¼) and at the film's own fixed lattice. r²SCAN found the structures, with the middle of a smooth cutoff at 330 eV in the searches and then at 540 eV. HSE06, DD-PBE0 and HISS are single points at those structures, at 510 eV. DD-PBE0 has 1/ε∞ = 0.255 of exact exchange, by the film's calculated ε∞, and HISS is a double range-separated hybrid. An even number of electrons was relaxed without spin, and then tested for a lower magnetic state in r²SCAN, but not in the hybrids. \"HSE06, relaxed\" is no single point, but has each structure converged again in HSE06. At each charge DFT relaxed starting structures about the site. Where a first round of those gave a form of the wanted sort, with an even number of electrons, a learned potential proposed more. The lowest form of that sort was taken, which needn't be the lowest in the cell. Where hops were searched, it then settled, step by step, into any lower minimum that it reaches with its charge kept, either over less than 0.2 eV or, if that minimum is no hop away, by a way no higher than its lowest hop. The film wasn't annealed about it. Only the ion Cl⁻ was searched, between the film's atoms or in the place of an O that it pushes out. The first starts lay within about 3.5 Å of the chosen O, and were followed wherever they relaxed to. A hop moves the defect by over 1.5 Å, or changes which anions are bonded to each other. It keeps its charge all the way, and in r²SCAN has a barrier back of at least 0.15 eV. Ways on which the charge leaves for a band weren't aimed at, and don't count. A move of under 2.5 Å counts only if the ion both loses a metal and gains one. Changing places with an O was hardly searched. A hop may only cross the void that it's in, and leaving that can take several times as much, so the lowest doesn't show how mobile it is. A hop's barrier is r²SCAN's highest saddle over the start, with no zero-point energy or correction for images. Where it has several, those within 0.1 eV of that one were tested too, and some lower ones, as where its prefactor is large. Its rate adds the waiting time over any of them that lengthens the wait by a quarter or more in some method. An untested one may still be the slowest. A rate is along that one way, and counts no time in any minimum but the start. A hop's end may fall further. A single hop may be undone, so these aren't the activation energies of diffusion. Climbing-image nudged elastic bands (NEBs) ran towards the likeliest neighbouring minima. A saddle was sought at each hump, and any that converged was relaxed down both sides, until saddles, or NEBs with no hump, joined the two ends, or a few rounds had run. The lowest hops found are given, with each sort of end in turn. Rates are from harmonic transition-state theory with quantum modes and no thermal expansion, times Skodje and Truhlar's tunnelling factor for a parabolic barrier. A prefactor is one saddle's rate divided by exp(−barrier/kT), so it includes the zero-point energy, which the barrier leaves out. Every method's rate has r²SCAN's prefactor, in which any other mode within 15 cm⁻¹ of zero counts as 15. The modes are the whole cell's, at the lower cutoff. Structures and charges are r²SCAN's. A way that was still unjoined after a few rounds of NEBs was dropped, unless those put it under every joined hop, in which case more were run. In, Ga and Zn count as bonded to O, F or N within 2.65, 2.35 and 2.5 Å, and to Cl within 0.35 more. Two anions are bonded within 2.1 Å, or 2.3 with Cl. A metal's count of O leaves out an added O₂. Its bond to O is broken or made if it passes that length by 0.15 Å on both sides.", "film's_making": "The film is modelled by 8 cubic, periodic and stoichiometric cells of 180 atoms, with no surface and no hydrogen of their own. A learned potential cooled each from a melt, at 10 K/ps from 1,900 to 700 K, at no pressure. r²SCAN relaxed the cells to zero pressure, though a cube keeps a shear stress of about 1 GPa, and aged them: it put a vacancy (neutral, and +2) or a proton at each O, or a hydride beside each metal atom, relaxed, undid that and relaxed again, and kept any form that was over 0.04 eV lower with no O–O or metal–metal bond. A wider search can still find lower ones. A sputtered or ALD film isn't made so, and its structure may differ.", "known_errors": "At 14 sites of seven such defects in two compositions, r²SCAN's search was repeated with about twice the starts and paths. Two, of F and Cl in an O's place, found lower starts and hadn't ended. Of the others' 14 lowest barriers, eight stayed within 0.05 eV, and six fell, by 3 to 23%, so a lower hop is often missed. Converged again in cells four times as large, in r²SCAN at the lower cutoff, 13 barriers moved by 0.06 eV (root mean square; 4% of their mean), and one of them by about 20%. Another, which moves 26 atoms, didn't converge there. At the same structures, 94 r²SCAN barriers, none of them O₂'s, differed in VASP by 0.05 eV (root mean square; 4% of their mean), and the oxide ion's by 9%. Against the RPA at the same structures, 131 barriers of F, Cl, N₂ and the oxide ion differed by 8% in r²SCAN, 4% in HSE06, 5% in DD-PBE0 and 14% in HISS (root mean squares, over their mean of 1.3 eV). These defects' prefactors weren't tested, and nor was the harmonic approximation.", "lab_check": "We know of no measured barrier or rate that is surely this defect's, so these values are unchecked.", "cell": {"atoms": "In54 Ga18 O108", "side_Å": 13.21, "film's_density_g/cm³": 6.51}, "site": "cell 5, site 89, an O that was chosen at random, apart from its cell's others, though its defect then led to a lower form of the cell", "charges": [{"charge": "−1", "start": {"it_is": "a chloride ion", "its_anions": [{"atom": "Cl", "its_metals_(and_how_many_O_each_has)": "In at 2.67 Å (5 O), In at 2.80 Å (5 O)", "Bader_charge_e": -0.7}]}, "search": "63 relaxations at neighbouring places, 58 NEBs and 39 saddles, some of which may be the same", "hops": [{"hop": "Cl moves to another place", "its_move_Å": 1.76, "its_metals": {"kept": "In", "lost": "In", "gained": "In2Ga"}, "saddles_on_the_way": 4, "film's_change": {"furthest_move": "O by 2.45 Å", "move_over_0.5_Å": "6 O, 1 Cl, 3 In and 3 Ga", "bonds_broken": "7 In–O and 5 Ga–O", "bonds_made": "13 In–O and 1 Ga–O"}, "saddle": {"its_unstable_mode_moves_most": "O", "its_anions": [{"atom": "Cl", "its_metals_(and_how_many_O_each_has)": "In at 2.55 Å (5 O), In at 2.64 Å (5 O)", "Bader_charge_e": -0.66}], "moving_O's_metals": "In at 2.16 Å (6 O), In at 2.17 Å (5 O), In at 2.20 Å (6 O)", "atoms_within_3.5_Å_of_the_moving_O_xyz": "O 0.00 0.00 0.00; In 0.50 -0.79 1.94; In -1.72 -1.24 -0.48; In -0.45 1.68 -1.35; O -2.38 0.73 -0.89; O -1.22 -2.02 1.41; In -2.16 1.35 1.27; Cl 1.34 -2.54 -0.49; O -0.67 0.88 2.70; Ga 0.84 -0.95 -2.68; O -0.89 -1.64 -2.34; O 1.48 2.44 -1.00; O 2.08 0.60 2.10; O -1.11 2.95 0.30; O 0.24 0.76 -3.12; In 2.60 2.02 0.72", "imaginary_wavenumber_cm⁻¹": 72}, "end": {"it_is": "a chloride ion", "its_anions": [{"atom": "Cl", "its_metals_(and_how_many_O_each_has)": "Ga at 2.39 Å (4 O), In at 2.55 Å (5 O), In at 2.82 Å (5 O), In at 2.94 Å (6 O)", "Bader_charge_e": -0.65}]}, "end_over_the_start_eV": {"r²SCAN": 0.3, "HSE06": 0.51, "DD-PBE0": 0.5, "HISS": 0.61, "HSE06, relaxed": 0.53}, "barrier_eV": {"r²SCAN": 0.72, "HSE06": 0.9, "DD-PBE0": 0.89, "HISS": 0.98, "HSE06, relaxed": 0.91}, "barrier's_range_across_methods": {"eV": 0.27, "percent_of_their_mean": 30}, "zero-point_change_eV": 0.0, "rates": {"100 °C": {"prefactor_THz": 1.1, "log10_of_the_rate_per_second": {"r²SCAN": 2.4, "HSE06": -0.2, "DD-PBE0": 0.0, "HISS": -1.2, "HSE06, relaxed": -0.2}, "range_in_decades": 3.6}, "250 °C": {"prefactor_THz": 1.1, "log10_of_the_rate_per_second": {"r²SCAN": 5.2, "HSE06": 3.4, "DD-PBE0": 3.5, "HISS": 2.6, "HSE06, relaxed": 3.3}, "range_in_decades": 2.6}, "400 °C": {"prefactor_THz": 1.1, "log10_of_the_rate_per_second": {"r²SCAN": 6.7, "HSE06": 5.3, "DD-PBE0": 5.4, "HISS": 4.7, "HSE06, relaxed": 5.3}, "range_in_decades": 2.0}}, "notes": ["Much of the cell rearranges on the way, so its barrier and prefactor may depend strongly on the cell's size."]}, {"hop": "Cl moves to another place", "its_move_Å": 2.16, "its_metals": {"kept": "none", "lost": "In2", "gained": "InGa"}, "saddles_on_the_way": 5, "film's_change": {"furthest_move": "O by 3.05 Å", "move_over_0.5_Å": "3 O, 1 Cl, 1 In and 3 Ga", "bonds_broken": "3 In–O and 3 Ga–O", "bonds_made": "3 In–O and 2 Ga–O"}, "saddle": {"its_unstable_mode_moves_most": "O", "its_anions": [{"atom": "Cl", "its_metals_(and_how_many_O_each_has)": "In at 2.60 Å (4 O), In at 2.74 Å (5 O)", "Bader_charge_e": -0.69}], "moving_O's_metals": "Ga at 1.86 Å (4 O), In at 2.06 Å (5 O), In at 2.19 Å (6 O)", "atoms_within_3.5_Å_of_the_moving_O_xyz": "O 0.00 0.00 0.00; Ga -1.09 1.34 -0.69; In -1.35 -0.98 1.21; In 1.65 -1.42 0.19; O -0.73 0.92 -2.42; O -2.71 0.48 -0.20; O 0.24 -2.30 1.57; O 2.31 0.15 1.57; In -1.05 -1.70 -2.16; Ga 1.08 1.11 2.55; O -0.42 2.98 -0.27; O 0.67 -2.67 -1.35; O -0.65 1.84 2.37; O 2.81 -0.45 -1.30; O -1.98 -2.45 -0.20; In 1.25 0.66 -3.11", "imaginary_wavenumber_cm⁻¹": 75}, "end": {"it_is": "a chloride ion", "its_anions": [{"atom": "Cl", "its_metals_(and_how_many_O_each_has)": "In at 2.49 Å (5 O), Ga at 2.56 Å (4 O)", "Bader_charge_e": -0.67}]}, "end_over_the_start_eV": {"r²SCAN": 0.23, "HSE06": 0.33, "DD-PBE0": 0.32, "HISS": 0.33, "HSE06, relaxed": 0.32}, "barrier_eV": {"r²SCAN": 0.76, "HSE06": 0.92, "DD-PBE0": 0.91, "HISS": 0.97, "HSE06, relaxed": 0.92}, "barrier's_range_across_methods": {"eV": 0.21, "percent_of_their_mean": 23}, "zero-point_change_eV": -0.01, "rates": {"100 °C": {"prefactor_THz": 8.4, "log10_of_the_rate_per_second": {"r²SCAN": 2.6, "HSE06": 0.4, "DD-PBE0": 0.6, "HISS": -0.2, "HSE06, relaxed": 0.5}, "range_in_decades": 2.8}, "250 °C": {"prefactor_THz": 8.4, "log10_of_the_rate_per_second": {"r²SCAN": 5.6, "HSE06": 4.0, "DD-PBE0": 4.1, "HISS": 3.6, "HSE06, relaxed": 4.1}, "range_in_decades": 2.0}, "400 °C": {"prefactor_THz": 8.5, "log10_of_the_rate_per_second": {"r²SCAN": 7.2, "HSE06": 6.0, "DD-PBE0": 6.1, "HISS": 5.7, "HSE06, relaxed": 6.0}, "range_in_decades": 1.5}}}], "barriers_of_the_other_hops_that_were_found,_in_r²SCAN_at_the_lower_cutoff_eV": [0.95, 1.11], "notes": ["While its hops were searched, it settled 0.30 eV under the first search's lowest form, in r²SCAN, and they start from there."]}], "note_on_the_runs": "A run of rough relaxations has up to four, with the time of all and the steps of the longest.", "run_times": ["rough r²SCAN relaxations of a search, in our DFT code, 42 runs (181 atoms): 126 to 2,965 s each on 4 vCPUs (AMD EPYC, Intel Xeon).", "rough r²SCAN bands, with their saddles and descents, in our DFT code, 107 runs (181 atoms): 238 to 10,119 s each on 4 vCPUs (AMD EPYC, Intel Xeon).", "r²SCAN saddle search and single point, in our DFT code, 2 runs (181 atoms): 257 to 414 s each on 8 vCPUs (AMD EPYC, Intel Xeon).", "single points in HSE06, DD-PBE0, HISS, with the search for lower states, in our DFT code, 4 runs (181 atoms): 44 to 54 s each on one H100.", "HSE06 saddle search and single point, in our DFT code, 2 runs (181 atoms): 31 to 37 s each on one H100.", "r²SCAN relaxation and single point, in our DFT code, 2 runs (181 atoms): 192 s each on 8 vCPUs (AMD EPYC).", "HSE06 relaxation and single point, in our DFT code, 2 runs (181 atoms): 30 s each on one H100.", "the whole cell's rough r²SCAN force constants, by finite differences, in our DFT code, 3 runs (181 atoms): 215 to 237 s each on one H100."]}